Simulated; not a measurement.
{"formula": "Zn4P6N12S", "space_group": "I-43m", "property": "point defect", "of": {"defect": "N on S's site"}, "method": {"name": "DD-RSH-CAM supercell at one k-point, with the atoms held where r²SCAN left them after a search in PBEsol, and corrected for its size", "program": "VASP 6.6.1, with our DFT code for the band gap and the permittivities, and pydefect 0.10.1 for the correction"}, "notes": ["Charges from +1 to −1 were calculated, in a supercell of 92 atoms whose images lie 11.6 Å apart. There, at one mean-value k-point, away from Γ, VASP relaxed nine defect structures with PBEsol, and then, with r²SCAN, the best at each charge that the defect held. A relaxation stops, often at its first step in the second functional, once it is predicted to gain under 4 meV more in the first or 8 meV in the second, and that gain is counted. One that runs out of steps may have up to 50 meV left. The size correction (after Kumagai and Oba) uses a static permittivity of 8.1.", "Only the nearest neighbours are listed, so longer bonds may be left out.", "The remaining notes are on the crystal's structure and ground state.", "The gap in r²SCAN is typically 20 to 30% too narrow, by our tests."], "values": {"host_band_gap_eV": 6.84, "stable_charges": [0, -1], "transition_levels": [{"charges": "0/-1", "above_valence_band_eV": 2.29, "below_conduction_band_eV": 4.56}]}, "structure": {"cell": {"a": 8.176}, "sites": [["Zn", "8c", 0.1658, 0.1658, 0.1658], ["P", "12d", 0.25, 0.5, 0], ["N", "24g", 0.1401, 0.1401, 0.41], ["S", "2a", 0, 0, 0]], "relaxed_in": "r²SCAN", "starting_structure": "a calculated one from the Materials Project"}, "ground_state": {"method": "r²SCAN", "program": "our DFT code", "energy_above_hull_meV_per_atom": 0, "magnetic_order": "none"}, "notes_on_the_results": {"notes": ["VASP then ran DD-RSH-CAM on three of the defect's structures and on the perfect cell, with the atoms held. Those are the states that were stable in r²SCAN or might become so, and the hybrid hasn't tested any other charge. The valence-band top is the perfect cell's highest level, moved by r²SCAN's step from its k-point to the true top, and the gap of 6.8 eV is DD-RSH-CAM's by our DFT code. DD-RSH-CAM's share of exact exchange falls from 100% at short range to 24% at long range, which is the inverse of the crystal's electronic permittivity, and is half way between at 0.3 Å.", "As the Fermi level rises through the gap, the defect's charge goes from 0 to −1. (0/−1) lies 2.29 eV above the valence-band top and 4.56 eV below the conduction-band bottom. No positive state was found to be stable in the gap.", "Counting from the valence-band top, the study from r²SCAN's energies, in HSE06's gap of 5.8 eV, has (0/−1) at 1.34 eV. That puts (0/−1) 4.48 eV below HSE06's conduction-band bottom.", "At a charge of −1, it has 4 Zn at 2.02 Å, where S had 4 Zn at 2.35 Å. At a charge of 0, with one unpaired electron and 94% of the atoms' spin on one N, it has 3 Zn at 2.01 Å, where S had 4 Zn at 2.35 Å (of which 1 Zn is now 3.40 Å away), and lies 0.5 Å off the site."], "on_the_method": {"known_error": "This sort of defect wasn't checked systematically, but donors' levels deeper than 0.1 eV were 0.4 eV from measured ones on average, and anion vacancies' 0.2 eV."}}, "run_times": {"this_property": ["Our DFT code, r²SCAN DFPT permittivity and Born charges with their ground state (23 atoms, 32 k-points, further k-points of its own for the field's response): 13 s on 16 vCPUs (AMD EPYC).", "Our DFT code, RPA@r²SCAN dielectric matrix at one q-point with its ground state (23 atoms, 2 k-points, 1,140 empty bands, 150 eV screening cutoff): 20 s on 16 vCPUs (AMD EPYC).", "Our DFT code, DD-RSH-CAM single point (23 atoms, 3×3×3 k-mesh): 31 s on 16 vCPUs (AMD EPYC).", "Our DFT code, DD-RSH-CAM's screened stand-in single point with band energies (23 atoms, 3×3×3 k-mesh, bands at 4 k-points): 72 s on 16 vCPUs (AMD EPYC).", "Our DFT code, r²SCAN single point (23 atoms, 32 k-points): 10 s on 4 vCPUs (AMD EPYC).", "Our DFT code, HSE06 single point with band energies (23 atoms, 3×3×3 k-mesh, bands at 4 k-points): 62 s on 16 vCPUs (AMD EPYC).", "Our DFT code, r²SCAN single point with band energies (23 atoms, 4×4×4 k-mesh, bands at 4 k-points): 13 s on 4 vCPUs (AMD EPYC).", "Our DFT code, r²SCAN DFPT Γ-point phonons, permittivity and Born charges with their ground state (23 atoms, 32 k-points, further k-points of its own for the field's response): 43 s on 16 vCPUs (AMD EPYC).", "pydefect, finite-size charge corrections, 10 runs: 2 s each on 4 vCPUs, summing to 20 s.", "Its runs, timed or not, include those on the perfect crystal, and the semilocal search for the defect's structures."]}}